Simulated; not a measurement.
{"formula": "Ta4Pd2N", "space_group": "Fd-3m", "property": "optical response and colour of a metal", "method": {"name": "r²SCAN", "program": "dft", "known_error": "In our tests on 21 metals, its reflectance near 633 nm missed the measured one by 4 percentage points in the median, but by 19 to 28 in copper, TiN and AuAl₂, and in an earlier test by 38 in VN."}, "notes": ["The spectrum is that of independent particles, without local fields or spin–orbit coupling. The free electrons' damping isn't calculated, but taken as 0.1 eV. The transitions between bands are smeared by 0.1 eV, and their lifetimes, which would smooth peaks and dips, are left out.", "A reflectance is a flat surface's at normal incidence, and the colour is that of its mirror reflection in daylight. They and ε are means over polarisations. The film is free-standing and has that mean ε, and the sunlight is AM1.5G. The sphere is far smaller than the wavelength, and a value for a range is a mean over photon energy.", "The lowest plasmon is taken as the first energy at which ε₁ rises through zero with an ε₂ under 2, or under 5 if that zero is sharp. The strongest peak of energy loss can lie far higher. Over 8 eV ε₁ often grazes zero, so the plasmon can be many eV wide, and another zero could have counted. Its energy hasn't been tested against measurement."], "structure": {"origin_choice": 2, "cell": {"a": 11.894}, "sites": [["Ta", "16c", 0, 0, 0], ["Ta", "48f", 0.4458, 0.125, 0.125], ["Pd", "32e", 0.2086, 0.2086, 0.2086], ["N", "16d", 0.5, 0.5, 0.5]], "relaxed_in": "r²SCAN", "starting_structure": "a guess, made by putting other elements into another crystal's structure, and relaxing or resizing it with learned potentials"}, "values": {"unscreened_plasma_energy_of_free_electrons_eV": 2.03, "lowest_plasmon_eV": 17.32, "interband_onset_eV": null, "reflectance_percent": {"450 nm": 49, "550 nm": 55, "633 nm": 53, "650 nm": 53}, "permittivity_at_633_nm": {"ε1": 5.5, "ε2": 24}, "interband_ε2": {"0.5 eV": 69, "0.75 eV": 50, "1 eV": 37, "1.25 eV": 31, "1.5 eV": 29, "2 eV": 24, "3 eV": 15, "5 eV": 11}, "colour_CIELAB": {"L*": 78, "a*": -2, "b*": 5, "C*": 6}, "sunlight_absorbed_by_an_opaque_piece_percent": 44, "daylight_through_a_10_nm_film_percent": 19, "absorption_of_a_small_sphere_in_water_um2_per_um3": {"400 to 700 nm": 12, "700 to 1350 nm": 4.4}, "mean_interband_ε2_from_800_to_2500_nm": 40}, "ground_state": {"method": "r²SCAN", "program": "dft", "energy_above_hull_meV_per_atom": 40, "magnetic_order": "none"}, "notes_on_the_results": {"notes": ["The mean ε₁ first rises through zero at 0.59 eV, but with an ε₂ of 55 that is too damped to count as a plasmon. The lowest zero that is sharp, or has little loss, is the plasmon at 17.32 eV.", "The mean ε₂ of the transitions between bands is already over 1 at 0.3 eV, the lowest energy that is looked at, so no onset is given. A clear window, in which it stays under 1 just above the plasmon, is looked for only where the plasmon lies under 5 eV.", "The absorption of a small sphere of it in water has no strong, clear peak between 0.5 and 5 eV, but rises to 48 μm² per μm³ by 5 eV. The sphere's plasmon needs ε₁ near −3.5 and a small ε₂."]}, "run_times": {"this_property": ["r²SCAN single point with independent-particle optics (28 atoms, 5×5×5 k-mesh, 435 bands, k·p interpolation between the k-points): 5.3 min on 4 vCPUs (Intel Xeon)."]}}